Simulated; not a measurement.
{"formula": "Tl5PaS6", "space_group": "C2/m", "property": "electric field gradients and quadrupole couplings", "method": {"name": "r²SCAN+rVV10", "program": "dft", "known_error": "In our tests on 74 crystals, 83 quadrupole couplings of various elements lay typically 10% from the measured ones, and within 25% four times in five, though small ones can be far off."}, "notes": ["The gradients are for atoms at rest. Vzz is the tensor's principal value of largest size. A coupling is the size of eQVzz/h, for the isotope's tabulated quadrupole moment Q (Stone, IAEA, INDC(NDS)-0833, 2021). A site's number counts its element's sites in the structure's order.", "Spin–orbit coupling is left out, which can move the gradients at and beside Tl and Pa. In our tests it moved some heavy elements' by next to nothing, and Bi's in Bi₂Se₃ by over half.", "We haven't compared a gradient at Tl1, Tl2 and Tl3 with measurement, so the known error doesn't cover it.", "The remaining notes are on the crystal's structure and ground state.", "Few compounds of Pa have been made, so a missing competing phase is likelier than usual."], "caution": "Some of these results are doubtful; see the notes after them.", "structure": {"cell": {"a": 7.099, "b": 12.257, "c": 7.663, "beta": 106.75}, "sites": [["Tl", "2a", 0, 0, 0], ["Tl", "4g", 0, 0.3258, 0], ["Tl", "4h", 0, 0.1646, 0.5], ["Pa", "2d", 0, 0.5, 0.5], ["S", "4i", 0.2713, 0, 0.7214], ["S", "8j", 0.2219, 0.3474, 0.707]], "relaxed_in": "r²SCAN+rVV10", "starting_structure": "a calculated one from the Alexandria database"}, "values": {"sites": {"Tl1": {"Vzz_1e21_V_per_m2": -10.5, "asymmetry": 0.61}, "Tl2": {"Vzz_1e21_V_per_m2": -8.9, "asymmetry": 0.13}, "Tl3": {"Vzz_1e21_V_per_m2": -6.1, "asymmetry": 0.3}, "Pa": {"Vzz_1e21_V_per_m2": null}, "S1": {"Vzz_1e21_V_per_m2": -4.82, "asymmetry": 0.41, "Vzz_axis": "towards a neighbouring Pa", "isotope": "33S", "quadrupole_coupling_size_MHz": 8.09, "highest_NQR_line_MHz": 4.16}, "S2": {"Vzz_1e21_V_per_m2": -5.64, "asymmetry": 0.37, "Vzz_axis": "towards a neighbouring Pa", "isotope": "33S", "quadrupole_coupling_size_MHz": 9.47, "highest_NQR_line_MHz": 4.84}}}, "ground_state": {"method": "r²SCAN+rVV10", "program": "dft", "energy_above_hull_meV_per_atom": 19, "magnetic_order": "none"}, "notes_on_the_results": {"notes": ["In 10²¹ V/m², Vzz comes out as −6.97 (asymmetry 0.69) at Pa. That isn't given as a value, since the f shell may be partly filled, and this calculation can't be relied on for which of its orbitals are filled.", "By Löwdin's projections, S1's p orbital along the axis of Vzz holds 1.54 electrons, and the two across it 1.48 each on average; S2's p orbital along the axis of Vzz holds 1.54 electrons, and the two across it 1.47 each on average. These counts move charge from anions to cations, so they compare only between sites with like neighbours, and to about 0.03 electron. In our tests an imbalance of under 0.2 electron followed the gradient poorly.", "At Tl1, Tl2 and Tl3, a coarser mesh of k-points may change the gradient by up to a quarter, or by 0.04 × 10²¹ V/m² where it is small."]}, "run_times": {"this_property": ["r²SCAN+rVV10 single point with electric field gradients, 2 runs (12 atoms): 30 s (648 k-points) and 38 s (294 k-points) on 16 vCPUs (Intel Xeon).", "r²SCAN+rVV10 single point (12 atoms, 294 k-points): 29 s on 16 vCPUs (Intel Xeon).", "Together these used 26 vCPU-minutes."]}}